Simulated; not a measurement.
{"formula": "Hf4CuGe", "space_group": "I422", "property": "Bader charges", "method": {"name": "r²SCAN, with Bader's analysis of the density", "program": "our DFT code", "known_error": "In our tests on over 100 crystals, our DFT code's and VASP's mean charges of an element differed by 0.01 e in the median, and by about 0.3 e at most, in perchlorates, where our DFT code's match a calculation with all the electrons."}, "notes": ["A Bader charge is not an oxidation state: in a salt it's usually smaller, and in an alloy it also counts how the atoms share the space.", "Our own script averages the atoms' charges, and gives any maximum of the density on a bond between two like atoms of a non-metal or metalloid to those atoms.", "Electrons between the atoms, as in an electride, count as an atom's unless the density has a maximum there.", "The values leave out spin–orbit coupling."], "caution": "The crystal's structure or ground state is in some doubt; see the notes after the results.", "structure": {"cell": {"a": 6.545, "c": 5.294}, "sites": [["Hf", "8j", 0.1567, 0.6567, 0.25], ["Cu", "2a", 0, 0, 0], ["Ge", "2b", 0, 0, 0.5]], "relaxed_in": "r²SCAN", "starting_structure": "a calculated one from the Alexandria database"}, "values": {"mean_charges_e": {"Hf": 0.77, "Cu": -1.33, "Ge": -1.74}, "mean_basin_volumes_Å3": {"Hf": 18.4, "Cu": 18.0, "Ge": 21.7}}, "ground_state": {"method": "r²SCAN", "program": "our DFT code", "energy_above_hull_meV_per_atom": 46, "magnetic_order": "ferromagnetic", "kind_of_order_is_decided_in_this_method": false}, "notes_on_the_results": {"notes": ["The remaining notes are on the crystal's structure and ground state.", "The magnetic order is undecided, since the lowest states are too close to rank with confidence. DFT often gives a metal weak moments that the real one lacks, so this one's may not be real."]}, "run_times": {"this_property": ["Our DFT code, r²SCAN single point with Bader charges (6 atoms, 768 k-points, spin-polarised): 2.5 min on 4 vCPUs (AMD EPYC)."]}}